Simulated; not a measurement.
{"formula": "K4CaNp3O12", "space_group": "Im-3m", "property": "phonon spectrum", "method": {"name": "harmonic phonons by finite displacements in r²SCAN", "program": "The DFT code for the forces and phonopy 4.13 for the interpolation, with our own scripts for the force constants and sums", "known_error": "In our tests of r²SCAN on magnetic insulators, mostly with a U, the highest optical frequency at Γ, without any longitudinal shift, was typically 1% from the measured one and at worst 35% (17 crystals), and the entropy, which lacks the spins' part, up to 22% too low (4)."}, "notes": ["The force constants are from frozen waves at 3 distinct wavevectors, on a superlattice that is at least 14 Å across.", "The LO–TO splitting is from Born charges and ε∞ found by perturbation theory with PBEsol+U, on the crystal as relaxed in PBEsol+U, with a U of 4 eV on Np, so the longitudinal modes and the highest frequency are less sure than the rest.", "The sums over the modes are given whether or not the crystal survives to each temperature, and leave out anharmonicity, thermal expansion and the spins' part.", "An instability between the calculated wavevectors could be missed, as could a weak one to a uniform strain.", "The Debye temperature is that of a Debye spectrum with the same mean frequency, and can lie far from the usual one, which rests on the sound waves.", "The dispersion's lines are in the reciprocal axes of the conventional cell, and run from Γ up to the wave that doubles the primitive cell. A point with * is interpolated, which is least sure for the lowest branches, and can make a real mode imaginary. At ζ = 0 the longitudinal modes have their shift for that direction.", "The vibrations are calculated without spin–orbit coupling, which can shift them with such heavy atoms.", "We haven't tested the vibrations of any compound of Np, Pu, Am or Cm against measurement.", "The remaining notes are on the crystal's structure and ground state.", "A partly filled 5f shell has several states in r²SCAN, and a calculation can end in one that is up to 0.1 eV per atom above the lowest, with another gap and another ranking of the magnetic orders.", "The ground state's moments on neptunium are the spins alone, without the orbital moments that spin–orbit coupling brings. The real moments on neptunium, and their order, may be quite different, or they may vanish.", "r²SCAN puts the filled 5f levels of neptunium too high and the empty ones too low, so the real gap may be much wider than r²SCAN's, as it was by 1.5 to 2 eV in our tests of three dioxides.", "With spin–orbit coupling a gap in r²SCAN is usually too narrow, so it needn't be nearer the real one than the gap without.", "r²SCAN can choose the wrong magnetic order, or give one to a crystal that really has none."], "caution": "The crystal's structure or ground state is in some doubt; see the notes after the results.", "structure": {"cell": {"a": 8.535}, "sites": [["K", "8c", 0.25, 0.25, 0.25], ["Ca", "2a", 0, 0, 0], ["Np", "6b", 0, 0.5, 0.5], ["O", "12d", 0.25, 0, 0.5], ["O", "12e", 0.2742, 0, 0]], "relaxed_in": "r²SCAN", "starting_structure": "a calculated one from the Alexandria database"}, "values": {"has_imaginary_modes": false, "highest_frequency_cm-1": 792, "optical_frequencies_at_gamma_cm-1": [36, 36, 36, 101, 105, 105, 105, 106, 106, 106, 114, 114, 117, 117, 117, 125, 125, 125, 177, 177, 177, 187, 187, 187, 194, 226, 226, 226, 243, 243, 243, 268, 268, 268, 273, 273, 273, 279, 279, 279, 307, 307, 307, 346, 346, 346, 449, 449, 459, 459, 459, 651, 651, 651, 724, 772, 772], "frequencies_at_zone_boundary_cm-1": {"H": [29, 29, 29, 68, 68, 68, 90, 90, 90, 105, 105, 105, 115, 115, 115, 116, 125, 125, 125, 134, 134, 174, 174, 174, 185, 185, 185, 230, 230, 230, 249, 249, 249, 266, 266, 266, 269, 269, 269, 269, 269, 269, 328, 328, 328, 331, 331, 331, 395, 395, 459, 459, 459, 645, 658, 658, 658, 729, 729, 792], "N": [60, 72, 77, 89, 102, 104, 106, 107, 109, 110, 112, 113, 117, 118, 119, 121, 123, 123, 126, 127, 129, 140, 141, 155, 162, 165, 198, 202, 225, 225, 234, 234, 254, 256, 260, 271, 274, 276, 278, 283, 296, 301, 305, 315, 319, 327, 327, 332, 337, 367, 459, 475, 483, 497, 636, 654, 743, 762, 770, 775]}, "dispersion_cm-1": {"(ζ, 0, 0)": {"ζ = 0": [0, 0, 0, 36, 36, 36, 101, 105, 105, 106, 106, 106, 108, 114, 114, 117, 117, 117, 125, 125, 134, 177, 177, 177, 187, 187, 187, 194, 226, 226, 230, 243, 243, 243, 268, 268, 268, 273, 273, 277, 279, 279, 306, 307, 307, 307, 346, 346, 346, 449, 449, 459, 459, 568, 651, 651, 724, 745, 772, 772], "ζ = 1/2*": [34, 48, 48, 87, 87, 96, 103, 105, 105, 106, 110, 111, 111, 115, 117, 117, 119, 123, 123, 133, 133, 139, 146, 149, 186, 188, 188, 224, 231, 231, 239, 239, 247, 263, 264, 264, 268, 268, 272, 272, 289, 289, 308, 312, 318, 318, 337, 337, 338, 449, 453, 459, 459, 537, 654, 654, 727, 741, 758, 783], "ζ = 1": [29, 29, 29, 68, 68, 68, 90, 90, 90, 105, 105, 105, 115, 115, 115, 116, 125, 125, 125, 134, 134, 174, 174, 174, 185, 185, 185, 230, 230, 230, 249, 249, 249, 266, 266, 266, 269, 269, 269, 269, 269, 269, 328, 328, 328, 331, 331, 331, 395, 395, 459, 459, 459, 645, 658, 658, 658, 729, 729, 792]}, "(ζ, ζ, 0)": {"ζ = 0": [0, 0, 0, 36, 36, 36, 101, 105, 105, 106, 106, 106, 108, 114, 114, 117, 117, 117, 125, 125, 134, 177, 177, 177, 187, 187, 187, 194, 226, 226, 230, 243, 243, 243, 268, 268, 268, 273, 273, 277, 279, 279, 306, 307, 307, 307, 346, 346, 346, 449, 449, 459, 459, 568, 651, 651, 724, 745, 772, 772], "ζ = 1/4*": [36, 50, 62, 66, 72, 78, 101, 104, 105, 106, 108, 115, 116, 116, 117, 118, 119, 121, 123, 128, 133, 151, 155, 167, 169, 182, 195, 221, 230, 230, 231, 234, 238, 252, 259, 261, 273, 273, 273, 281, 286, 293, 303, 308, 310, 310, 340, 340, 342, 427, 456, 459, 469, 537, 644, 653, 734, 756, 769, 773], "ζ = 1/2": [60, 72, 77, 89, 102, 104, 106, 107, 109, 110, 112, 113, 117, 118, 119, 121, 123, 123, 126, 127, 129, 140, 141, 155, 162, 165, 198, 202, 225, 225, 234, 234, 254, 256, 260, 271, 274, 276, 278, 283, 296, 301, 305, 315, 319, 327, 327, 332, 337, 367, 459, 475, 483, 497, 636, 654, 743, 762, 770, 775]}, "(ζ, ζ, ζ)": {"ζ = 0": [0, 0, 0, 36, 36, 36, 101, 105, 105, 106, 106, 106, 108, 114, 114, 117, 117, 117, 125, 125, 134, 177, 177, 177, 187, 187, 187, 194, 226, 226, 230, 243, 243, 243, 268, 268, 268, 273, 273, 277, 279, 279, 306, 307, 307, 307, 346, 346, 346, 449, 449, 459, 459, 568, 651, 651, 724, 745, 772, 772], "ζ = 1/2*": [82, 82, 93, 93, 93, 101, 101, 101, 107, 112, 112, 112, 124, 124, 124, 125, 125, 126, 126, 126, 134, 160, 160, 160, 168, 168, 168, 181, 215, 215, 226, 226, 226, 267, 267, 267, 293, 293, 293, 295, 295, 304, 304, 304, 319, 328, 328, 328, 368, 368, 368, 486, 486, 486, 636, 636, 766, 766, 766, 786], "ζ = 1": [29, 29, 29, 68, 68, 68, 90, 90, 90, 105, 105, 105, 115, 115, 115, 116, 125, 125, 125, 134, 134, 174, 174, 174, 185, 185, 185, 230, 230, 230, 249, 249, 249, 266, 266, 266, 269, 269, 269, 269, 269, 269, 328, 328, 328, 331, 331, 331, 395, 395, 459, 459, 459, 645, 658, 658, 658, 729, 729, 792]}}, "density_of_states": {"bin_width_cm-1": 40, "percent_of_modes": [0, 5, 20, 14, 6, 8, 12, 10, 7, 1, 1, 4, 1, 1, 0, 1, 3, 0, 3, 3]}, "mean_frequency_cm-1": 266, "mean_frequency_by_element_cm-1": {"K": 119, "Ca": 225, "Np": 174, "O": 341}, "debye_temperature_of_the_mean_frequency_K": 510, "widest_gap_cm-1": 0, "zero_point_energy_meV_per_atom": 49.4, "vibrational_free_energy_meV_per_atom": {"50 K": 49, "100 K": 46, "200 K": 32, "298 K": 9, "600 K": -101, "1000 K": -305}, "vibrational_entropy_J_per_K_mol_atoms": {"50 K": 2.3, "100 K": 8.1, "200 K": 18.7, "298 K": 26.6, "600 K": 42.5, "1000 K": 54.9}, "isochoric_heat_capacity_J_per_K_mol_atoms": {"50 K": 5.2, "100 K": 11.8, "200 K": 18.4, "298 K": 21.2, "600 K": 23.8, "1000 K": 24.5}, "isochoric_specific_heat_at_298_K_J_per_g_K": 0.385, "mean_on_site_force_constant_N_per_m": {"K": 35, "Ca": 127, "Np": 667, "O": 146}, "rms_displacement_along_one_axis_at_298_K_Å": {"K": 0.123, "Ca": 0.075, "Np": 0.057, "O": 0.124}, "rms_displacement_along_one_axis_at_0_K_Å": {"K": 0.062, "Ca": 0.045, "Np": 0.025, "O": 0.068}}, "ground_state": {"method": "r²SCAN", "program": "dft", "energy_above_hull_meV_per_atom": 0, "magnetic_order": "antiferromagnetic"}, "notes_on_the_results": {"notes": ["The optical frequencies at Γ are without the shift of the longitudinal modes, which takes none above the highest.", "The zone's boundary is listed only where a wave doubles the cell. The softest mode there has 100% of its kinetic energy on O. O moves furthest.", "The spectrum has no gap wider than 6 cm⁻¹.", "The forces are those of its calculated antiferromagnetic order at 0 K.", "The remaining notes are on the crystal's structure and ground state.", "The ground state's band edges weren't searched for again with spin–orbit coupling, so its gap with that may be too wide."]}, "run_times": {"this_property": ["r²SCAN single point, 21 runs (spin-polarised): from 57 s (40 atoms, 4×4×4 k-mesh) to 18 min (80 atoms, 32 k-points) on 16 vCPUs (Intel Xeon), summing to 3.1 h.", "PBEsol+U single point, 3 runs (40 atoms, spin-polarised): from 52 s (3×3×3 k-mesh) to 1.9 min (54 k-points) on 4 vCPUs (Intel Xeon), summing to 3.8 min.", "PBEsol+U search for the lowest filling of the orbitals (40 atoms, 4 k-points, spin-polarised, light settings): 37 s on 4 vCPUs (Intel Xeon).", "PBEsol+U relaxation (40 atoms, 3×3×3 k-mesh, spin-polarised, 4 steps): 55 s on 16 vCPUs (Intel Xeon).", "PBEsol+U single point with band energies, 2 runs (40 atoms, 54 k-points, spin-polarised): 60 s (bands at 27 k-points) and 62 s (bands at 20 k-points) on 16 vCPUs (Intel Xeon).", "PBEsol+U DFPT permittivity and Born charges with their ground state (40 atoms, 32 k-points, 32-point k-mesh for the field's response in a reduced basis, spin-polarised): 7.3 min on 16 vCPUs (Intel Xeon).", "phonopy, phonon spectrum and thermal properties from given force constants (20 atoms): 3 s on 4 vCPUs (AMD EPYC).", "phonopy, phonon density of states from given force constants (20 atoms): 2 s on 4 vCPUs (AMD EPYC).", "phonopy, phonon dispersion from given force constants (20 atoms): 1 s on 4 vCPUs (AMD EPYC).", "Together these used 53 vCPU-hours."]}}